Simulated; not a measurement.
{"formula": "ZnInGaO4", "space_group": "R3m", "property": "a dopant's or impurity's charge states, levels and formation energy", "of": {"defect": "Be on Ga's site"}, "series": ["Guests on Ga's site in ZnInGaO4 (R3m)", "Be on Ga's site in different crystals"], "results": {"r²SCAN": {"method": {"name": "r²SCAN supercell at one k-point, searched from several starting structures in PBEsol, corrected for its size, and set against HSE06's band edges, with the energies of the states that are stable or nearly so from a larger supercell of 175 atoms", "program": "VASP 6.6.1 for the supercells and the alignment of the band edges, and our DFT code for the host's permittivities, gap in HSE06 and competing phases, with our own scripts for the search, the relaxations and the size correction", "known_error": "As it's run here, 23 levels of single acceptors were 0.20 eV from measured ones on average, or 48% of their mean depth, and mostly too deep. It gave no value for 1 more, which may be the harder ones. The tests of the method as it's run here weren't blind: the calculation, and our rules for which values count, were refined after results on those cases had been seen, though nothing was fitted to them. With earlier builds and no larger supercell, a blind test missed our pass mark on 15 acceptors, whose depths were 0.20 eV from measured ones on average (75% of the mean depth), and mostly too large. Localised holes have come out as much as 0.8 eV too deep, which for Zn in Ga₂O₃ was 108% of the measured depth. Formation energies were checked only for 8 interstitial 3d metals in Si, and were 0.43 eV (16%) from measured ones on average, and mostly too low.", "formation_energies": "They are VASP's, all raised by 0.14 eV, which is our DFT code's difference from it on single points at a charge of −1, each with its own elements. That is because VASP's PAW files here are lighter."}, "values": {"host_band_gap_in_HSE06_eV": 3.03, "stable_charges": [1, 0, -1], "transition_levels": [{"charges": "+1/0", "above_valence_band_eV": null, "below_conduction_band_eV": null}, {"charges": "0/-1", "rests_on": "the carrier's orbital in the distorted cell without it, which avoids self-interaction", "above_valence_band_eV": 1.49, "below_conduction_band_eV": 1.53, "kind": "hole localised at the defect"}], "formation_energy_with_fermi_level_at_valence_band_top_eV": {"+1": 1.73, "0": 1.95, "-1": 3.44}, "formation_energy_with_fermi_level_in_mid_gap_eV": 1.93, "growth_for_these_energies": {"favours_the_defect": "most", "chemical_potentials_from_elements_at_0_K_eV": {"Be": -4.85, "Ga": -3.76}, "in_equilibrium_with": ["the phases into which the crystal would decompose, in its place", "O₂ gas at 1000 K and 1 bar", "solid ZnO from the Materials Project", "solid ZnGa₂O₄ from the Materials Project", "solid BeO from the Materials Project"]}, "unpaired_electrons": {"+1": 0, "0": 1, "-1": 0}, "capture_of_a_carrier": {"charge_before": 0, "captures": "electron", "zero_phonon_line_eV": 1.53, "relaxation_energy_eV": 0.88, "mean_phonon_energy_meV": 50, "huang_rhys_factor": 17.6, "classical_barrier_to_nonradiative_capture_eV": 0.12, "emission_peak_if_radiative_eV": 0.65, "emission_width_at_300_K_eV": 0.57}, "further_charges_may_be_stable": true}, "bader_charges": {"method": "Bader's partition of r²SCAN's density in our DFT code, on VASP's structures and spins, in units of e. They are usually much smaller than formal charges.", "by_the_cell's_charge": {"+1": {"guest": 1.77, "atom_that_it_replaces": 1.99, "nearest_neighbours": [{"element": "O", "count": 4, "mean_charge": -1.26, "in_the_perfect_crystal": -1.33}]}, "−1": {"guest": 1.77, "atom_that_it_replaces": 1.99, "nearest_neighbours": [{"element": "O", "count": 4, "mean_charge": -1.43, "in_the_perfect_crystal": -1.34}]}}}, "second_code": {"method": "Our DFT code repeated the stable states in r²SCAN as single points on VASP's structures and spins, with its own PAW files and its own energies of the elements. It then searched each for a lower electronic state, with the spin free and the atoms held. The structures, the band edges, any change in a larger supercell and any hydrogen-like estimate are taken from the first calculation, so those aren't checked. For a localised carrier only the closed shell at its structure was repeated, since its energy is taken from that.", "levels_above_valence_band": {"(0/−1)": {"VASP_eV": 1.49, "dft_eV": 1.49, "difference_as_percent_of_the_gap": -0.2}}, "formation_energy_from_the_elements_in_mid_gap": {"VASP_eV": 0.7, "dft_eV": 0.84, "difference_as_percent": 19.5}, "search_by_charge": {"+1": "It found no state more than 0.05 eV lower.", "−1": "It found no state more than 0.05 eV lower."}}}, "HSE06": {"method": {"name": "HSE06 supercell at one k-point, with the atoms relaxed from where r²SCAN left them after a search in PBEsol, and from its own state with a further hole, and corrected for its size, with r²SCAN's changes of energy in a larger supercell of 175 atoms", "program": "Our DFT code, after the semilocal runs in VASP 6.6.1, with our own scripts for the search, the relaxations and the size correction", "known_error": "As it's run here, 22 levels of single acceptors were 0.12 eV from measured ones on average, or 29% of their mean depth. It gave no value for 2 more, which may be the harder ones. The tests of the method as it's run here weren't blind: the calculation, and our rules for which values count, were refined after results on those cases had been seen, though nothing was fitted to them. It usually binds a localised hole less deeply than the study in r²SCAN does."}, "values": {"host_band_gap_eV": 3.06, "stable_charges": [1, 0, -1], "transition_levels": [{"charges": "+1/0", "above_valence_band_eV": 0.81, "below_conduction_band_eV": 2.25}, {"charges": "0/-1", "above_valence_band_eV": 1.32, "below_conduction_band_eV": 1.74}], "capture_of_a_carrier": {"charge_before": 0, "captures": "electron", "zero_phonon_line_eV": 1.74, "relaxation_energy_eV": 1.11, "mean_phonon_energy_meV": 50, "huang_rhys_factor": 22.3, "classical_barrier_to_nonradiative_capture_eV": 0.09, "emission_peak_if_radiative_eV": null, "emission_width_at_300_K_eV": null}, "further_charges_may_be_stable": true}}, "DD-RSH-CAM": {"method": {"name": "DD-RSH-CAM supercell at one k-point, with the atoms relaxed from where r²SCAN left them after a search in PBEsol, and from its own state with a further hole, and corrected for its size, with r²SCAN's changes of energy in a larger supercell of 175 atoms", "program": "Our DFT code, after the semilocal runs in VASP 6.6.1, with our own scripts for the search, the relaxations and the size correction", "known_error": "As it's run here, 20 levels of single acceptors were 0.53 eV from measured ones on average, or 122% of their mean depth, and mostly too deep. We count that as a miss. It gave no value for 4 more, which may be the harder ones. The tests of the method as it's run here weren't blind: the calculation, and our rules for which values count, were refined after results on those cases had been seen, though nothing was fitted to them. Localised holes have come out over 1 eV too deep, which for Li in MgO is over 150% of the measured depth."}, "values": {"host_band_gap_eV": 4.49, "stable_charges": [1, 0, -1], "transition_levels": [{"charges": "+1/0", "above_valence_band_eV": 1.79, "below_conduction_band_eV": 2.7}, {"charges": "0/-1", "above_valence_band_eV": 2.7, "below_conduction_band_eV": 1.78}], "capture_of_a_carrier": {"charge_before": 0, "captures": "electron", "zero_phonon_line_eV": 1.78, "relaxation_energy_eV": 1.25, "mean_phonon_energy_meV": 50, "huang_rhys_factor": 25.1, "classical_barrier_to_nonradiative_capture_eV": 0.06, "emission_peak_if_radiative_eV": null, "emission_width_at_300_K_eV": null}, "further_charges_may_be_stable": true}}}, "agreement": "The functionals r²SCAN, HSE06 and DD-RSH-CAM agree that this defect can turn positive (a donor level) or negative (an acceptor level), and that it is stable at a charge of +1, 0 and −1. A level counts here however deep it is, and needn't dope the crystal. Further charges may be stable in each. Of the levels that can be compared, (0/−1) differs most: r²SCAN, HSE06 and DD-RSH-CAM put it 49%, 43% and 60% of the way up their gaps, and differ by 17% of the gap. Levels that aren't settled in r²SCAN are left out of this comparison, and may differ more. These results aren't independent: the hybrids start from r²SCAN's structures and spins, from each other's, or from their own with a further hole, and try no other charge, and r²SCAN takes HSE06's band edges.", "formation_energy_from_the_elements_in_mid_gap": {"about": "The guest comes from its element at 0 K, and any atom that it replaces returns to its own, so no compound limits their chemical potentials. The Fermi level is in the middle of HSE06's gap, and each method has its own lowest charge there. The elements have r²SCAN's structures and magnetic orders in each method, but for weak moments and moves worth under 0.05 eV, and any change that r²SCAN found in a larger supercell is added in each, unless the notes on HSE06 say otherwise. Unless it's noted otherwise, the r²SCAN and rev-vdW-DF2 values are VASP's, shifted by our DFT code's difference from it on single points in r²SCAN. The HSE06 value comes from the same code and supercells as its levels, with no dispersion forces. The rev-vdW-DF2 value comes from single points in VASP on r²SCAN's structures and spins, at each charge within 0.5 eV of the lowest in r²SCAN. HSE06's and rev-vdW-DF2's formation energies haven't been checked against measurements.", "r²SCAN": {"program": "VASP, shifted towards our DFT code", "charge": -1, "energy_eV": 0.84}, "HSE06": {"program": "our DFT code", "charge": -1, "energy_eV": 0.94, "by_charge_with_fermi_level_at_valence_band_top_eV": {"+1": 0.34, "0": 1.15, "−1": 2.47}}, "rev-vdW-DF2": {"program": "VASP, shifted towards our DFT code", "charge": -1, "energy_eV": 0.45}, "agreement": {"on_the_sign": "they agree", "spread_eV": 0.49, "spread_as_percent_of_the_mean_size": 66}}, "explaining_quantities": {"about": "These are for the first supercell, and the charges that came out stable, except those whose energy is only an estimate. Each functional relaxes from the last one's structure, and stops once it's predicted to gain under 8 meV more (16 in r²SCAN, after its first step), so distances may be a few hundredths of an Å off its own minimum, or still the last one's. One k-point can split bonds that should be equal, by as much as 6% for a soft centre in a narrow gap, and so a splitting of that size doesn't show a real distortion. A guest's move off its site may be false too. Orbitals are Kohn–Sham ones at the supercell's one k-point, which misses the band edges, and count from that functional's own valence-band top with no correction for the cell's charge, so they aren't transition levels. The nearest atoms needn't all be bonded.", "host_band_edges_on_r²SCAN's_structure_with_the_mean_potentials_aligned": {"r²SCAN": {"valence_band_top_eV": 0.0, "conduction_band_bottom_eV": 1.76}, "HSE06": {"valence_band_top_eV": -0.96, "conduction_band_bottom_eV": 2.07}}, "host_static_permittivity_in_r²SCAN_principal_values": [9.4, 9.4, 13.0], "r²SCAN": {"moments_and_shares": "within VASP's atomic spheres", "nearest_atoms_of_the_replaced_atom_Å": {"O": [1.91, 1.91, 1.91, 1.95, 1.97]}, "by_charge": {"+1": {"nearest_atoms_Å": {"O": [1.62, 1.67, 1.69, 1.69, 2.43]}, "guest_off_its_site_Å": 0.39, "largest_move_of_a_host_atom_Å": 1.51, "the_cell's_moment_μB": 0, "highest_filled_orbital": {"eV": -0.25, "percent_on_the_guest": 0}, "lowest_empty_orbital": {"eV": 2.59, "percent_on_the_guest": 0}}, "0": {"nearest_atoms_Å": {"O": [1.61, 1.74, 1.74, 1.76, 2.8]}, "guest_off_its_site_Å": 0.42, "largest_move_of_a_host_atom_Å": 0.42, "percent_of_the_trapped_carrier_on_the_guest": 0}, "-1": {"nearest_atoms_Å": {"O": [1.62, 1.72, 1.74, 1.75, 3.11]}, "guest_off_its_site_Å": 0.39, "largest_move_of_a_host_atom_Å": 0.76, "the_cell's_moment_μB": 0, "highest_filled_orbital": {"eV": 0.16, "percent_on_the_guest": 0}, "lowest_empty_orbital": {"eV": 2.77, "percent_on_the_guest": 1}}}}, "HSE06": {"moments_and_shares": "Hirshfeld's and Voronoi's, in our DFT code", "nearest_atoms_of_the_replaced_atom_Å": {"O": [1.91, 1.91, 1.91, 1.95, 1.97]}, "by_charge": {"+1": {"nearest_atoms_Å": {"O": [1.62, 1.67, 1.7, 1.7, 2.44]}, "guest_off_its_site_Å": 0.39, "largest_move_of_a_host_atom_Å": 1.53, "the_cell's_moment_μB": 0, "highest_filled_orbital": {"eV": -0.15, "percent_on_the_guest": 0}, "lowest_empty_orbital": {"eV": 3.93, "percent_on_the_guest": 1}}, "0": {"nearest_atoms_Å": {"O": [1.61, 1.75, 1.75, 1.77, 2.81]}, "guest_off_its_site_Å": 0.41, "largest_move_of_a_host_atom_Å": 0.42, "the_cell's_moment_μB": 1, "moment_on_the_guest_μB": 0.0, "highest_filled_orbital": {"eV": -0.19, "percent_on_the_guest": 0}, "lowest_empty_orbital": {"eV": 2.16, "percent_on_the_guest": 1}}, "-1": {"nearest_atoms_Å": {"O": [1.62, 1.74, 1.75, 1.76, 3.11]}, "guest_off_its_site_Å": 0.38, "largest_move_of_a_host_atom_Å": 0.76, "the_cell's_moment_μB": 0, "highest_filled_orbital": {"eV": 0.18, "percent_on_the_guest": 0}, "lowest_empty_orbital": {"eV": 4.08, "percent_on_the_guest": 1}}}}, "DD-RSH-CAM": {"moments_and_shares": "Hirshfeld's and Voronoi's, in our DFT code", "nearest_atoms_of_the_replaced_atom_Å": {"O": [1.91, 1.91, 1.91, 1.95, 1.96]}, "by_charge": {"+1": {"nearest_atoms_Å": {"O": [1.62, 1.67, 1.71, 1.71, 2.45]}, "guest_off_its_site_Å": 0.4, "largest_move_of_a_host_atom_Å": 1.56, "the_cell's_moment_μB": 0, "highest_filled_orbital": {"eV": 0.01, "percent_on_the_guest": 0}, "lowest_empty_orbital": {"eV": 5.39, "percent_on_the_guest": 1}}, "0": {"nearest_atoms_Å": {"O": [1.6, 1.76, 1.76, 1.78, 2.84]}, "guest_off_its_site_Å": 0.42, "largest_move_of_a_host_atom_Å": 0.46, "the_cell's_moment_μB": 1, "moment_on_the_guest_μB": 0.0, "highest_filled_orbital": {"eV": -0.08, "percent_on_the_guest": 0}, "lowest_empty_orbital": {"eV": 4.6, "percent_on_the_guest": 1}}, "-1": {"nearest_atoms_Å": {"O": [1.61, 1.75, 1.77, 1.78, 3.12]}, "guest_off_its_site_Å": 0.39, "largest_move_of_a_host_atom_Å": 0.77, "the_cell's_moment_μB": 0, "highest_filled_orbital": {"eV": 0.34, "percent_on_the_guest": 0}, "lowest_empty_orbital": {"eV": 5.56, "percent_on_the_guest": 1}}}}}, "structure": {"host": {"relaxed_in": "r²SCAN", "relaxed_by": "our DFT code", "cell": {"a": 3.311, "c": 25.765}, "sites": [["Zn", "3a", 0, 0, 0], ["In", "3a", 0, 0, 0.2157], ["Ga", "3a", 0, 0, 0.4317], ["O", "3a", 0, 0, 0.0977], ["O", "3a", 0, 0, 0.3553], ["O", "3a", 0, 0, 0.5074], ["O", "3a", 0, 0, 0.9235]], "starting_structure": "a calculated one from the Materials Project"}, "defect_in_r²SCAN": {"supercell_vectors_Å": [[-4.966, -8.601, 0.0], [4.966, -8.601, 0.0], [-1.655, -4.779, 8.588]], "the_16_nearest_atoms_from_the_guest_by_charge_Å": {"+1": [["O", 0.22, 0.13, 1.6], ["O", 1.11, 0.62, -1.09], ["O", -1.33, 0.94, -0.44], ["O", 0.14, -1.63, -0.42], ["O", 2.1, 1.22, -0.16], ["Ga", -1.43, -2.68, -0.25], ["Ga", -3.03, 0.11, -0.26], ["Ga", 1.84, -2.65, -0.26], ["Ga", -1.38, 2.92, -0.27], ["In", 0.23, -1.74, 2.77], ["In", -1.4, 1.08, 2.77], ["In", 1.89, 1.1, 2.68], ["Zn", -1.66, 1.2, -2.79], ["Zn", 0.2, -2.03, -2.81], ["O", -3.04, 0.14, 1.69], ["O", -1.4, -2.71, 1.71]], "0": [["O", 0.0, 0.0, 1.61], ["O", -1.45, 0.83, -0.48], ["O", 1.46, 0.83, -0.49], ["O", 0.01, -1.7, -0.48], ["O", 0.0, -0.01, -2.8], ["Ga", 1.62, 2.78, -0.42], ["Ga", -1.63, 2.78, -0.42], ["Ga", -3.23, 0.01, -0.42], ["Ga", 3.23, 0.0, -0.42], ["Ga", -1.6, -2.81, -0.42], ["In", 0.0, -1.91, 2.65], ["In", 1.65, 0.94, 2.66], ["Ga", 1.61, -2.82, -0.42], ["In", -1.65, 0.95, 2.66], ["Zn", 0.0, -1.96, -2.95], ["Zn", 1.69, 0.97, -2.96]], "-1": [["O", -0.01, 0.0, 1.62], ["O", -1.44, 0.82, -0.48], ["O", 1.47, 0.83, -0.44], ["O", 0.01, -1.7, -0.45], ["O", 0.0, 0.0, -3.11], ["Ga", -1.62, 2.78, -0.4], ["Ga", -3.22, 0.01, -0.39], ["In", 1.66, 0.93, 2.64], ["In", 0.02, -1.91, 2.64], ["Ga", 1.65, 2.79, -0.36], ["Ga", -1.6, -2.83, -0.36], ["Ga", 3.24, 0.0, -0.4], ["Ga", 1.62, -2.82, -0.4], ["In", -1.64, 0.95, 2.72], ["Zn", 1.64, 0.94, -2.89], ["Zn", 0.0, -1.9, -2.89]]}}}, "notes": {"on all the methods": ["Charges from +1 to −1 were calculated, in a supercell of 63 atoms whose images lie 9.9 Å apart. There, at one mean-value k-point, away from Γ, VASP relaxed 49 defect structures with PBEsol, and then, with r²SCAN, the best at each charge that the defect held. A relaxation stops, often at its first step in the second functional, once it is predicted to gain under 4 meV more in the first or 8 meV in the second (16 after its first step), and that gain is counted. One that runs out of steps may have up to 50 meV left. The size correction (after Kumagai and Oba) uses a static permittivity of 9.4 to 13.0 by axis. Of the structures in PBEsol, 28 began from random distortions, at charges of +1, 0 and −1. Where PBEsol left other forms near the best there, the lowest few were relaxed in r²SCAN too. Last, three in PBEsol began from the best structure of a nearby charge. That stage, with its finds carried to nearby charges, lowered the first supercell's own state by 0.15 eV at +1.", "The search didn't go past a charge of +1, at which two O are bonded to each other. Such a state can often take a further hole, so a higher charge may be stable.", "This Be has no valence electron left to give once the defect's charge is −1, so at +1 the further holes are on the host's atoms.", "Only the nearest neighbours are listed, so longer bonds may be left out.", "Every value leaves out spin–orbit coupling, which in r²SCAN narrows the host's gap by 0.02 eV (1%).", "The host was relaxed with its symmetry kept. On a coarser k-mesh that both codes took, VASP's gap with the supercell's PAW files differs from our DFT code's in HSE06 by −0.051 eV (−1.7%), and in DD-RSH-CAM by −0.065 eV (−1.5%). The conduction-band bottom is set by our DFT code's gap, so depths below it from VASP's cells would change by as much against VASP's own.", "DD-RSH-CAM's share of exact exchange comes from the electronic permittivity in r²SCAN, and wasn't made self-consistent. Fitted to the screening in the random-phase approximation on r²SCAN's bands, its inverse range is 1.45 Å⁻¹.", "The search can still miss a lower structure. In 91 settled defects of a random sample, twelve further random starting structures at each charge that they held lowered the least energy at some Fermi level by over 0.1 eV in 11, in r²SCAN's first supercell. The median of those falls was 0.4 eV (17% of the gap), and the largest 1.9 eV. Counting unstable charges too, 27 of 424 states fell by over 0.1 eV. This record's values include no such further random structures.", "At a charge of +1, the stage with random starts replaced the search's earlier state, for a gain of under 0.5 eV. That earlier state didn't go on to any larger supercell or hybrid, where it could be the lower. ", "To scale any error here, 0.1 eV is 3.3% of this crystal's gap in HSE06. The tests and other runs of ours that the methods' notes cite mostly used earlier builds of the programs."], "on r²SCAN": ["Aligned by the mean electrostatic potential, HSE06's valence-band top lies 0.96 eV below r²SCAN's, and its conduction-band bottom 0.32 eV above r²SCAN's, whose gap is 1.76 eV with the supercell's settings. Unless it is said below, a deep level stays put while those edges move, so its depth changes by that edge's shift.", "With r²SCAN, VASP also relaxed the states that are stable or nearly so in a larger supercell, of 175 atoms whose images lie 12.8 Å apart, and corrected them likewise. That changed their energies by −0.06 eV at +1, −0.08 eV at 0, +0.01 eV at 0 with the hole trapped and −0.07 eV at −1. The results include those changes, while the structures and the relaxation that follows a capture are the first cell's. Any other charge takes the change of the nearest one that was repeated without a trapped carrier. Counting from the valence-band top, the first cell alone gave (+1/0) unsettled at 0.15 eV; (0/−1) at 1.57 eV.", "The level (+1/0) isn't settled, since if the localised hole comes out too deep, it comes out too near the valence band. The crossing (+1/−1) doesn't depend on that, and lies 0.86 eV above the valence-band top. At the level (0/−1) the hole is localised on a single O (one with 1 In and 3 Zn neighbours). Its energy is taken from the orbital that it empties, in the distorted cell with that orbital filled, since r²SCAN would spread it out, and moves with the valence-band top from r²SCAN to HSE06.", "At a charge of −1, it has 4 O at 1.62 to 1.75 Å, where Ga had 5 O at 1.91 to 1.97 Å (of which 1 O is now 3.11 Å away), and lies 0.4 Å off the site, and one O atom has moved 0.8 Å away from the defect's site. At a charge of +1, it has 4 O at 1.62 to 1.69 Å, where Ga had 5 O at 1.91 to 1.97 Å (of which 1 O is now 2.43 Å away), and lies 0.4 Å off the site, and one O atom has moved 1.5 Å off its site, and two O have formed a bond of 1.48 Å. At a charge of 0 the defect has the localised hole. 76% of its orbital is on one O. The O's 3 bonds to Zn, of 1.91 Å, lengthen by 0.05 Å, and its bond to In, of 2.52 Å, lengthens by 0.71 Å. The O moves 0.46 Å relative to those neighbours.", "These energies put the crystal 22 meV per atom above its competing phases of other formulas, which is within the functional's error, so it is taken as level with them, which narrows the chemical potentials' range or fixes them.", "At a charge of 0 the defect can capture an electron from the conduction-band bottom, which frees 1.53 eV. The atoms then move, by 3.6 amu^½ Å in mass-weighted distance, and give 0.88 eV to phonons, so the emission peaks at 0.65 eV. Of that relaxation, 0.36 eV is the correction for the cell's size, mostly for the ions' polarisation beyond it. The motion and its forces are only those within the cell. By the forces that set off that motion, the phonons' mean energy is 50 meV, and so the Huang–Rhys factor is 18. That makes the band 0.49 eV wide at half its height in the cold, and 0.57 eV at 300 K. The two states' parabolas cross 0.12 eV up, which is the classical barrier to capture without light. Any error in HSE06's gap passes into these energies. Stiff modes rule the phonons' mean energy, so the Huang–Rhys factor is a lower bound. In our tests of an earlier version of this method in GaN, emission peaks were 0.15 to 0.9 eV too low, or 4 to 26% of its gap.", "By this method a hole also traps itself in the perfect crystal, by perhaps 0.25 eV, so no more than the rest of its depth binds it to the defect.", "These numbers aren't settled, and are only for information. Counted from the valence-band top, the runs put the level (+1/0) at 0.22 eV.", "O₂ is taken as no richer than at 1000 K and 1 bar, and all else is at 0 K.", "HSE06 often makes so wide a gap too narrow, by a few tenths of an eV or, in the widest, by over 2 eV, so levels may lie further from one edge or both than is given, and one just inside the true gap may be missed. The edges' error also passes into the formation energies of charged states, and of those with a shallow or localised carrier.", "The chemical potentials rest on energies at 0 K in r²SCAN, by our DFT code, of the elements, the host and any competing phases, each relaxed within its symmetry and searched for lower magnetic states in small cells. Those phases were picked from lists of known and predicted crystals by earlier calculations and learned potentials' estimates, so one may have been missed. Unmeasured cells that seem to be only the host with a little of the guest weren't counted.", "Between the charges +1 and −1 this Be's Bader charge changes by only 0.01 e, so the carriers that make that difference probably lie mostly on the host's atoms."], "on HSE06": ["Our DFT code then relaxed the perfect cell and five of the defect's structures in HSE06, on the same lattice. The perfect cell's atoms moved by up to 0.01 Å, which gained 0.02 eV, and the defect's structures were given the same moves beforehand. The valence-band top and the gap of 3.06 eV are HSE06's by our DFT code for the crystal's own cell, whose atoms were relaxed likewise, but on a k-mesh and with its symmetry kept. That widened the gap by 0.03 eV.", "At each structure's end our DFT code searched for a lower electronic state, with the net spin free. The atoms were held in that search, so it can miss a state that is lower only once they have moved. For the states that count it found none more than 0.03 eV lower.", "At a charge of +1 the defect was also relaxed from this hybrid's state at a charge of 0, with a further hole put on another O nearby, which gave no clearly lower state with that hole trapped.", "With r²SCAN, VASP also relaxed the states that are stable or nearly so in a larger supercell, of 175 atoms whose images lie 12.8 Å apart, and corrected them likewise. That changed their energies by −0.06 eV at +1, +0.01 eV at 0 and −0.07 eV at −1. HSE06 wasn't run in that cell, and its energies at those charges are given the same changes. Any other charge takes the change of the nearest one that was repeated without a trapped carrier. Where its own hole is spread and not trapped, that state takes the change of the one without it.", "As the Fermi level rises through the gap, the defect's charge goes from +1 to 0, then −1. (+1/0) lies 0.81 eV above the valence-band top and 2.25 eV below the conduction-band bottom. (0/−1) lies 1.32 eV above the valence-band top and 1.74 eV below the conduction-band bottom.", "Counting from the valence-band top, the study from r²SCAN's energies, in HSE06's gap of 3.03 eV on r²SCAN's structure, has (+1/0) unsettled at 0.22 eV; (0/−1) at 1.49 eV. That study's energy at a charge of 0 isn't plain r²SCAN's, whose self-interaction tends to spread a carrier. The trapped hole's energy is taken from its orbital, as calculated in the same structure without that carrier.", "At a charge of −1, it has 4 O at 1.62 to 1.76 Å, where Ga had 5 O at 1.91 to 1.97 Å (of which 1 O is now 3.11 Å away), and lies 0.4 Å off the site, and one O atom has moved 0.8 Å away from the defect's site. At a charge of 0, with one unpaired electron and 82% of the atoms' spin on one O, it has 4 O at 1.61 to 1.77 Å, where Ga had 5 O at 1.91 to 1.97 Å (of which 1 O is now 2.81 Å away), and lies 0.4 Å off the site. At a charge of +1, it has 4 O at 1.62 to 1.70 Å, where Ga had 5 O at 1.91 to 1.97 Å (of which 1 O is now 2.44 Å away), and lies 0.4 Å off the site, and one O atom has moved 1.5 Å off its site, and two O have formed a bond of 1.45 Å.", "The defect's own relaxation in HSE06 gained 0.06 eV at +1, 0.03 eV at 0 and 0.03 eV at −1. With self-interaction taken out, the study in r²SCAN traps a hole 1.49 eV from the valence-band top, at a charge of 0. Methods can differ by half an eV or more on such a carrier, even on one structure.", "At a charge of 0 the defect can capture an electron from the conduction-band bottom, which frees 1.74 eV. The atoms then move, by 3.3 amu^½ Å in mass-weighted distance, and give 1.11 eV to phonons, so the emission peaks at 0.63 eV. Of that relaxation, 0.36 eV is the correction for the cell's size, mostly for the ions' polarisation beyond it. The motion and its forces are only those within the cell. By the forces that set off that motion, the phonons' mean energy is 50 meV, and so the Huang–Rhys factor is 22. That makes the band 0.55 eV wide at half its height in the cold, and 0.64 eV at 300 K. The two states' parabolas cross 0.09 eV up, which is the classical barrier to capture without light. Any error in HSE06's gap passes into these energies. Stiff modes rule the phonons' mean energy, so the Huang–Rhys factor is a lower bound. By these energies so much of what the capture frees goes to phonons that it would hardly give light, so its peak and width are only for information. This hybrid's light, as it's calculated here, wasn't checked against measurement.", "In the study in r²SCAN, the last hole at a charge of +1 is bound hardly more deeply, if at all, than one that traps itself in the perfect crystal, which gains perhaps 0.25 eV with its self-interaction avoided. So it may belong or pass to the host, and that charge may not be stable. HSE06 often makes so wide a gap too narrow, by a few tenths of an eV or, in the widest, by over 2 eV, so levels may lie further from one edge or both than is given, and one just inside the true gap may be missed.", "The search can miss holes that are trapped on separate anions, and the hybrid was given a further start for them only where its notes say so, on one choice of atoms. So a state with several holes may lie lower than any here, by some tenths of an eV or more, which would move or add levels on the valence band's side."], "on DD-RSH-CAM": ["Our DFT code then relaxed the perfect cell and five of the defect's structures in DD-RSH-CAM, on the same lattice. The perfect cell's atoms moved by up to 0.02 Å, which gained 0.06 eV, and the defect's structures were given the same moves beforehand. The valence-band top and the gap of 4.49 eV are DD-RSH-CAM's by our DFT code for the crystal's own cell, whose atoms were relaxed likewise, but on a k-mesh and with its symmetry kept. That widened the gap by 0.06 eV. DD-RSH-CAM's share of exact exchange falls from 100% at short range to 24% at long range, which is the inverse of the crystal's electronic permittivity, and is half way between at 0.3 Å.", "At each structure's end our DFT code searched for a lower electronic state, with the net spin free. The atoms were held in that search, so it can miss a state that is lower only once they have moved. For the states that count it found none more than 0.03 eV lower.", "At a charge of +1 the defect was also relaxed from this hybrid's state at a charge of 0, with a further hole put on another O nearby, which gave no clearly lower state with that hole trapped.", "With r²SCAN, VASP also relaxed the states that are stable or nearly so in a larger supercell, of 175 atoms whose images lie 12.8 Å apart, and corrected them likewise. That changed their energies by −0.06 eV at +1, +0.01 eV at 0 and −0.07 eV at −1. DD-RSH-CAM wasn't run in that cell, and its energies at those charges are given the same changes. Any other charge takes the change of the nearest one that was repeated without a trapped carrier. Where its own hole is spread and not trapped, that state takes the change of the one without it.", "As the Fermi level rises through the gap, the defect's charge goes from +1 to 0, then −1. (+1/0) lies 1.79 eV above the valence-band top and 2.70 eV below the conduction-band bottom. (0/−1) lies 2.70 eV above the valence-band top and 1.78 eV below the conduction-band bottom.", "Counting from the valence-band top, the study from r²SCAN's energies, in HSE06's gap of 3.0 eV, has (+1/0) unsettled at 0.22 eV; (0/−1) at 1.49 eV. That puts (0/−1) 1.53 eV below HSE06's conduction-band bottom. That study's energy at a charge of 0 isn't plain r²SCAN's, whose self-interaction tends to spread a carrier. The trapped hole's energy is taken from its orbital, as calculated in the same structure without that carrier.", "At a charge of −1, it has 4 O at 1.61 to 1.78 Å, where Ga had 5 O at 1.91 to 1.96 Å (of which 1 O is now 3.12 Å away), and lies 0.4 Å off the site, and one O atom has moved 0.8 Å away from the defect's site. At a charge of 0, with one unpaired electron and 88% of the atoms' spin on one O, it has 4 O at 1.60 to 1.78 Å, where Ga had 5 O at 1.91 to 1.96 Å (of which 1 O is now 2.84 Å away), and lies 0.4 Å off the site. At a charge of +1, it has 4 O at 1.62 to 1.71 Å, where Ga had 5 O at 1.91 to 1.96 Å (of which 1 O is now 2.45 Å away), and lies 0.4 Å off the site, and one O atom has moved 1.6 Å off its site, and two O have formed a bond of 1.42 Å.", "The defect's own relaxation in DD-RSH-CAM gained 0.10 eV at +1, 0.07 eV at 0 and 0.05 eV at −1. With self-interaction taken out, the study in r²SCAN traps a hole 1.49 eV from the valence-band top, at a charge of 0. Methods can differ by half an eV or more on such a carrier, even on one structure.", "At a charge of 0 the defect can capture an electron from the conduction-band bottom, which frees 1.78 eV. The atoms then move, by 3.1 amu^½ Å in mass-weighted distance, and give 1.25 eV to phonons, so the emission peaks at 0.53 eV. Of that relaxation, 0.39 eV is the correction for the cell's size, mostly for the ions' polarisation beyond it. The motion and its forces are only those within the cell. By the forces that set off that motion, the phonons' mean energy is 50 meV, and so the Huang–Rhys factor is 25. That makes the band 0.59 eV wide at half its height in the cold, and 0.68 eV at 300 K. The two states' parabolas cross 0.06 eV up, which is the classical barrier to capture without light. Any error in DD-RSH-CAM's gap passes into these energies. Stiff modes rule the phonons' mean energy, so the Huang–Rhys factor is a lower bound. By these energies so much of what the capture frees goes to phonons that it would hardly give light, so its peak and width are only for information. This hybrid's light, as it's calculated here, wasn't checked against measurement.", "In the study in r²SCAN, the last hole at a charge of +1 is bound hardly more deeply, if at all, than one that traps itself in the perfect crystal, which gains perhaps 0.25 eV with its self-interaction avoided. So it may belong or pass to the host, and that charge may not be stable. In our tests on oxides of Zn, Cd or main-group metals, DD-RSH-CAM's gap was usually wider than the measured one, in nine of them by 0.7 eV on average. So this gap may be too wide, and levels may lie nearer one edge or both than is given.", "The search can miss holes that are trapped on separate anions, and the hybrid was given a further start for them only where its notes say so, on one choice of atoms. So a state with several holes may lie lower than any here, by some tenths of an eV or more, which would move or add levels on the valence band's side."]}, "run_times": ["HSE06 single point, with a search for lower states, in our DFT code (63 atoms): 171 s on 8 vCPUs (AMD EPYC).", "HSE06 relaxation, with a search for lower states, in our DFT code, 3 runs (63 atoms): 124 to 1,208 s each on 8 vCPUs (AMD EPYC).", "HSE06 band edges of the host in our DFT code (7 atoms): 11 s on 16 vCPUs (AMD EPYC).", "HSE06 relaxation of the host's own cell in our DFT code (7 atoms): 36 s on 8 vCPUs (AMD EPYC).", "HSE06 band edges of the host in our DFT code (7 atoms): 19 s on 8 vCPUs (AMD EPYC).", "HSE06 relaxation, with a search for lower states, in our DFT code, 2 runs (63 atoms): 14 to 15 s each on one H200.", "HSE06 relaxation, with a search for lower states, in our DFT code, 2 runs (63 atoms): 21 to 25 s each on one H100.", "DD-RSH-CAM single point, with a search for lower states, in our DFT code (63 atoms): 296 s on 8 vCPUs (AMD EPYC).", "DD-RSH-CAM relaxation, with a search for lower states, in our DFT code, 3 runs (63 atoms): 214 to 2,558 s each on 8 vCPUs (AMD EPYC).", "DD-RSH-CAM band edges of the host in our DFT code (7 atoms): 19 s on 16 vCPUs (AMD EPYC).", "DD-RSH-CAM relaxation of the host's own cell in our DFT code (7 atoms): 60 s on 8 vCPUs (AMD EPYC).", "DD-RSH-CAM band edges of the host in our DFT code (7 atoms): 63 s on 8 vCPUs (Intel Xeon).", "DD-RSH-CAM relaxation, with a search for lower states, in our DFT code, 4 runs (63 atoms): 25 to 34 s each on one H200.", "HSE06 single point, with a search for lower states, in our DFT code (63 atoms): 13 s on one H200.", "DD-RSH-CAM single point, with a search for lower states, in our DFT code (63 atoms): 13 s on one H200.", "HSE06 single point of a reference in our DFT code, 2 runs (2 to 4 atoms): 10 to 37 s each on 8 vCPUs (AMD EPYC).", "r²SCAN single point, with a search for lower states, in our DFT code, 4 runs (63 atoms): 30 to 56 s each on 8 vCPUs (AMD EPYC).", "r²SCAN single point of a reference in our DFT code, 2 runs (2 to 4 atoms): 3 to 4 s each on 8 vCPUs (AMD EPYC)."]}